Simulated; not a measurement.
{"formula": "HfNiAs2", "space_group": "P4/nmm", "property": "relaxed structure and formation energy", "method": {"name": "r²SCAN", "program": "dft", "known_error": "On compounds other than oxides and halides in our tests, it missed measured formation enthalpies by 0.06 eV per atom and volumes by 1.6% on average. Its competing phases and elements may have used any of our builds. Put on one zero, their energies agreed within 0.13 meV per atom in nine of ten, but about one magnetic run in fifty ended in another state."}, "notes": ["A learned potential took the relaxation's first steps, and DFT finished it. No distortion of lower symmetry was looked for, except any that an order of spins or orbitals brings, so the crystal may be unstable against one.", "The values with spin–orbit coupling rest on a further run, with no atom moved. All the others leave it out.", "The hull is built from a list of measured and predicted phases of these elements, in the same method. Most of those were relaxed by a learned potential and then loosely by DFT, which in a few left the potential's cell as it was.", "In our tests the cohesive energies of 22 transition metals missed by 0.4 eV per atom on average, and a compound carries its elements' errors in proportion.", "The states at the Fermi level are averaged over about 0.1 eV.", "A label such as As1 counts that element's sites, in the structure's order.", "The formation energy is relative to hcp Hf, ferromagnetic fcc Ni and black As (not its usual form).", "Our list of phases has no other structure of this formula, so none was compared."], "values": {"formation_energy_eV_per_atom": -0.688, "energy_above_hull_meV_per_atom": 54, "cohesive_energy_eV_per_atom": 4.88, "band_gap_eV": 0.0, "states_at_fermi_level_per_eV_per_atom": 0.35, "unenhanced_sommerfeld_coefficient_mJ_per_K2_per_mol_of_atoms": 0.81, "density_g_per_cm3": 10.07, "volume_Å3_per_atom": 15.95, "magnetic_order": "none", "formation_energy_with_spin_orbit_eV_per_atom": -0.685, "band_gap_with_spin_orbit_eV": 0.0, "states_at_fermi_level_with_spin_orbit_per_eV_per_atom": 0.35, "dimensions_of_bonding": 3, "is_polar": false, "nearest_neighbours_Å": {"Ni–As": 2.37, "As–As": 2.68, "Hf–As": 2.83}, "neighbours": {"Hf": "8 As (4 at 2.83 and 4 at 2.84 Å), 4 Ni at 2.99 Å and 4 Hf at 3.80 Å [1 more As at 3.73 Å]", "Ni": "4 As at 2.37 Å, 4 Ni at 2.68 Å and 4 Hf at 2.99 Å [NiAs₄ tetrahedron]", "As1": "4 As at 2.68 Å and 4 Hf at 2.84 Å", "As2": "4 Ni at 2.37 Å and 4 Hf at 2.83 Å"}, "lowest_mixture_of_other_formulas": [{"formula": "Hf3Ni3As4", "space_group": "I-43d", "share_of_atoms": 0.625, "formation_energy_eV_per_atom": -0.851, "structure_is_from": "Alexandria"}, {"formula": "HfAs2", "space_group": "Pnma", "share_of_atoms": 0.188, "formation_energy_eV_per_atom": -0.842, "structure_is_from": "the Materials Project"}, {"formula": "NiAs2", "space_group": "Pnnm", "share_of_atoms": 0.188, "formation_energy_eV_per_atom": -0.28, "structure_is_from": "the Materials Project"}], "energy_above_that_mixture_meV_per_atom": 54}, "structure": {"origin_choice": 2, "cell": {"a": 3.796, "c": 8.854}, "sites": [["Hf", "2c", 0.25, 0.25, 0.2607], ["Ni", "2a", 0.75, 0.25, 0], ["As", "2b", 0.75, 0.25, 0.5], ["As", "2c", 0.25, 0.25, 0.8389]], "relaxed_in": "r²SCAN", "before_relaxation": {"source": "a calculated one from the Alexandria database", "space_group": "P4/nmm", "origin_choice": 2, "cell": {"a": 3.821, "c": 8.904}, "sites": [["Hf", "2c", 0.25, 0.25, 0.259], ["Ni", "2a", 0.75, 0.25, 0], ["As", "2b", 0.75, 0.25, 0.5], ["As", "2c", 0.25, 0.25, 0.8366]]}}, "notes_on_the_results": {"notes": ["Through its 8 As, Hf shares faces with 4 Hf, edges with 4 Hf and 4 Ni, and corners with 4 Hf and 8 Ni. Through its 4 As, Ni shares edges with 4 Hf and 4 Ni, and corners with 8 Hf and 4 Ni (Ni–As–Ni 106°).", "No lower state came from starting with parallel spins."]}, "run_times": {"relaxation_and_ground_state": ["The learned potential PET-OMat, first guess at the structure, which DFT may not use (8 atoms): 11 s on 4 vCPUs (AMD EPYC).", "r²SCAN single point, 5 runs (8 atoms): from 8 s (256 k-points, light settings) to 14 s (256 k-points, spin-polarised, light settings) on 4 vCPUs (AMD EPYC), summing to 62 s.", "r²SCAN relaxation (8 atoms, 294 k-points, 5 steps): 18 s on 4 vCPUs (AMD EPYC).", "r²SCAN relaxation (8 atoms, 648 k-points, 5 steps): 12 s on 16 vCPUs (AMD EPYC).", "r²SCAN single point with band energies (8 atoms, 384 k-points, bands at 178 k-points): 20 s on 4 vCPUs (AMD EPYC).", "r²SCAN single point with density of states (8 atoms, 144 k-points, 1,152-point k-mesh for the density of states): 12 s on 4 vCPUs (AMD EPYC).", "r²SCAN+SOC single point with density of states (8 atoms, 144 k-points, 1,152-point k-mesh for the density of states): 16 s on 16 vCPUs (AMD EPYC).", "Together these used 16 vCPU-minutes."]}}